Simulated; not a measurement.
{"formula": "Ba2SrGeO", "space_group": "P4/mmm", "property": "Bader charges", "method": {"name": "r²SCAN+rVV10, with Bader's analysis of the density", "program": "our DFT code", "known_error": "In our tests on over 100 crystals, our DFT code's and VASP's mean charges of an element differed by 0.01 e in the median, and by about 0.3 e at most, in perchlorates, where our DFT code's match a calculation with all the electrons."}, "notes": ["A Bader charge is not an oxidation state: in a salt it's usually smaller, and in an alloy it also counts how the atoms share the space.", "Our own script averages the atoms' charges, and gives any maximum of the density on a bond between two like atoms of a non-metal or metalloid to those atoms.", "Electrons between the atoms, as in an electride, count as an atom's unless the density has a maximum there."], "caution": "The crystal's structure or ground state is in some doubt; see the notes after the results.", "structure": {"cell": {"a": 5.318, "c": 5.107}, "sites": [["Ba", "2e", 0, 0.5, 0.5], ["Sr", "1a", 0, 0, 0], ["Ge", "1c", 0.5, 0.5, 0], ["O", "1b", 0, 0, 0.5]], "relaxed_in": "r²SCAN+rVV10", "starting_structure": "a calculated one from the Alexandria database"}, "values": {"mean_charges_e": {"Ba": 1.19, "Sr": 1.35, "Ge": -2.23, "O": -1.51}, "mean_basin_volumes_Å3": {"Ba": 28.1, "Sr": 21.4, "Ge": 51.3, "O": 15.5}}, "ground_state": {"method": "r²SCAN+rVV10", "program": "our DFT code", "energy_above_hull_meV_per_atom": 78, "magnetic_order": "none"}, "notes_on_the_results": {"notes": ["The remaining notes are on the crystal's structure and ground state.", "The ground state's bands, in r²SCAN+rVV10, touch or overlap only slightly, and that functional can close a real gap."]}, "run_times": {"this_property": ["Our DFT code, r²SCAN+rVV10 single point with Bader charges (5 atoms, 588 k-points): 9 s on 4 vCPUs (AMD EPYC)."]}}